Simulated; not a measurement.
{"formula": "Y8CoIr2", "space_group": "C2/m", "property": "relaxed structure and formation energy", "method": {"name": "r²SCAN", "program": "dft", "known_error": "On alloys and other crystals with few anions or none in our tests, it missed measured formation enthalpies by 0.05 eV per atom and volumes by 1.5% on average. Its competing phases and elements may have used any of our builds. Put on one zero, their energies agreed within 0.13 meV per atom in nine of ten, but about one magnetic run in fifty ended in another state."}, "notes": ["A learned potential took the relaxation's first steps, and DFT finished it. No distortion of lower symmetry was looked for, except any that an order of spins or orbitals brings, so the crystal may be unstable against one.", "The values with spin–orbit coupling rest on a further run, with no atom moved. All the others leave it out.", "The hull is built from a list of measured and predicted phases of these elements, in the same method. Most of those were relaxed by a learned potential and then loosely by DFT, which in a few left the potential's cell as it was.", "In our tests the cohesive energies of 22 transition metals missed by 0.4 eV per atom on average, and a compound carries its elements' errors in proportion.", "The states at the Fermi level are averaged over about 0.1 eV.", "A label such as Y1 counts that element's sites, in the structure's order.", "The formation energy is relative to hcp Y (ferromagnetic in r²SCAN, unlike the real metal; the moments lower that metal by about 40 meV per Y atom), ferromagnetic fcc Co (lower in r²SCAN than its usual form) and fcc Ir.", "Our list of phases has no other structure of this formula, so none was compared.", "r²SCAN puts the magnetic metals Cr, Fe and Co too low in energy beside many of their compounds, so one that has been made can seem unstable, most of all where that element is among its competing phases. In our tests, the formation energies of CoSb, Co₂P, Zr₂Co, HfCo₂, FeGe, FeSi and Cr₃Si lay about 0.1 to 0.2 eV per atom above measured ones, but those of Pt's alloys with Cr or Fe (CrPt₃, FePt, FePt₃ and Fe₃Pt) lay about as far below."], "structure": {"cell": {"a": 11.94, "b": 8.472, "c": 6.488, "beta": 108.16}, "sites": [["Y", "4i", 0.1352, 0, 0.7474], ["Y", "4i", 0.422, 0, 0.221], ["Y", "8j", 0.151, 0.2028, 0.2497], ["Co", "2a", 0, 0, 0], ["Ir", "4i", 0.3179, 0, 0.5541]], "relaxed_in": "r²SCAN", "before_relaxation": {"source": "a calculated one from the Alexandria database", "space_group": "C2/m", "cell": {"a": 11.951, "b": 8.539, "c": 6.481, "beta": 108.41}, "sites": [["Y", "4i", 0.1341, 0, 0.7431], ["Y", "4i", 0.4217, 0, 0.2168], ["Y", "8j", 0.1521, 0.2028, 0.2466], ["Co", "2a", 0, 0, 0], ["Ir", "4i", 0.3195, 0, 0.5546]]}}, "values": {"formation_energy_eV_per_atom": -0.367, "energy_above_hull_meV_per_atom": 90, "cohesive_energy_eV_per_atom": 5.09, "band_gap_eV": 0.0, "states_at_fermi_level_per_eV_per_atom": 0.87, "unenhanced_sommerfeld_coefficient_mJ_per_K2_per_mol_of_atoms": 2.04, "density_g_per_cm3": 6.15, "volume_Å3_per_atom": 28.34, "magnetic_order": "none", "formation_energy_with_spin_orbit_eV_per_atom": -0.359, "band_gap_with_spin_orbit_eV": 0.0, "states_at_fermi_level_with_spin_orbit_per_eV_per_atom": 0.86, "dimensions_of_bonding": 3, "is_polar": false, "nearest_neighbours_Å": {"Y–Co": 2.63, "Y–Ir": 2.79}, "neighbours": {"Y1": "1 Co at 2.63 Å, 1 Ir at 2.84 Å (Co–Y–Ir 169°) and 10 Y at 3.58 to 3.83 Å", "Y2": "2 Ir at 2.81 and 2.99 Å (105° apart) and 9 Y at 3.52 to 3.88 Å", "Y3": "1 Co at 2.65 Å, 2 Ir at 2.79 and 2.89 Å and 7 Y at 3.44 to 3.72 Å", "Co": "6 Y (2 at 2.63 and 4 at 2.65 Å) [octahedron, angles 81 to 99°]", "Ir": "7 Y at 2.79 to 2.99 Å"}, "lowest_mixture_of_other_formulas": [{"formula": "Y5Ir2", "space_group": "C2/c", "share_of_atoms": 0.636, "formation_energy_eV_per_atom": -0.685, "structure_is_from": "the Materials Project"}, {"formula": "YCo", "space_group": "R-3m", "share_of_atoms": 0.182, "formation_energy_eV_per_atom": -0.116, "structure_is_from": "the Materials Project"}, {"formula": "Y", "share_of_atoms": 0.182}], "energy_above_that_mixture_meV_per_atom": 90}, "notes_on_the_results": {"notes": ["No lower state came from starting with parallel or opposed spins."]}, "run_times": {"relaxation_and_ground_state": ["The learned potential PET-OMat, first guess at the structure, which DFT may not use (11 atoms): 6 s on 4 vCPUs (Intel Xeon).", "r²SCAN single point, 2 runs (11 atoms): 22 s (126 k-points, light settings) and 44 s (30 k-points, spin-polarised) on 4 vCPUs (Intel Xeon).", "r²SCAN single point, 11 runs (11 atoms): from 15 s to 56 s (both of those: 126 k-points, spin-polarised, light settings) on 16 vCPUs, summing to 5.2 min.", "r²SCAN relaxation (11 atoms, 147 k-points, 6 steps): 14 s on 16 vCPUs (Intel Xeon).", "r²SCAN single point with band energies (11 atoms, 144 k-points, bands at 221 k-points): 17 s on 16 vCPUs (Intel Xeon).", "r²SCAN single point with density of states (11 atoms, 75 k-points, 600-point k-mesh for the density of states): 11 s on 16 vCPUs (Intel Xeon).", "r²SCAN+SOC single point with density of states (11 atoms, 75 k-points, 600-point k-mesh for the density of states): 71 s on 16 vCPUs (Intel Xeon).", "Together these used 2.0 vCPU-hours."]}}